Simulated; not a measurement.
{"formula": "PbReO4Cl", "space_group": "Pmn2_1", "property": "electric field gradients and quadrupole couplings", "method": {"name": "r²SCAN", "program": "dft", "known_error": "In our tests on 74 crystals, 83 quadrupole couplings of various elements lay typically 10% from the measured ones, and within 25% four times in five, though small ones can be far off."}, "notes": ["The gradients are for atoms at rest. Vzz is the tensor's principal value of largest size. A coupling is the size of eQVzz/h, for the isotope's tabulated quadrupole moment Q (Stone, IAEA, INDC(NDS)-0833, 2021). A site's number counts its element's sites in the structure's order. The gradients are calculated with harder PAW data than usual, which can change the gradients at elements other than Re by about a tenth.", "Spin–orbit coupling is left out, which can move the gradients at and beside Pb and Re. In our tests it moved some heavy elements' by next to nothing, and Bi's in Bi₂Se₃ by over half.", "The remaining notes are on the crystal's structure and ground state.", "The gap in r²SCAN is typically 20 to 30% too narrow, by our tests.", "With spin–orbit coupling a gap in r²SCAN is usually too narrow, so it needn't be nearer the real one than the gap without."], "caution": "Some of these results are doubtful; see the notes after them.", "structure": {"cell": {"a": 5.718, "b": 9.446, "c": 4.516}, "sites": [["Pb", "2a", 0, 0.1774, 0], ["Re", "2a", 0, 0.6301, 0.0079], ["O", "2a", 0, 0.4559, 0.8926], ["O", "2a", 0, 0.6291, 0.3868], ["O", "4b", 0.2483, 0.2807, 0.3981], ["Cl", "2a", 0, 0.9632, 0.4337]], "relaxed_in": "r²SCAN", "starting_structure": "a measured one from the Crystallography Open Database"}, "values": {"sites": {"Pb": {"Vzz_1e21_V_per_m2": -10.7, "asymmetry": 0.77}, "Re": {"Vzz_1e21_V_per_m2": 15.0, "asymmetry": 0.27, "Vzz_axis": "along c (towards a neighbouring O)", "isotope": "187Re", "quadrupole_coupling_size_MHz": 704, "highest_NQR_line_MHz": 208}, "O1": {"Vzz_1e21_V_per_m2": 3.39, "asymmetry": 0.39, "isotope": "17O", "quadrupole_coupling_size_MHz": 2.1, "highest_NQR_line_MHz": 0.612}, "O2": {"Vzz_1e21_V_per_m2": 3.04, "asymmetry": 0.28, "isotope": "17O", "quadrupole_coupling_size_MHz": 1.88, "highest_NQR_line_MHz": 0.556}, "O3": {"Vzz_1e21_V_per_m2": 4.26, "asymmetry": 0.11, "isotope": "17O", "quadrupole_coupling_size_MHz": 2.63, "highest_NQR_line_MHz": 0.788}, "Cl": {"Vzz_1e21_V_per_m2": -3.67, "asymmetry": 0.96, "isotope": "35Cl", "quadrupole_coupling_size_MHz": 7.26, "highest_NQR_line_MHz": 4.15}}}, "ground_state": {"method": "r²SCAN", "program": "dft", "energy_above_hull_meV_per_atom": 0, "magnetic_order": "none"}, "notes_on_the_results": {"notes": ["By Löwdin's projections, Re's d orbitals hold 4.58 electrons, and dxy + dx²−y² − (dxz + dyz)/2 − dz² is +0.02, with z along the axis of Vzz. These counts move charge from anions to cations, so they compare only between sites with like neighbours, and to about 0.03 electron. A positive imbalance makes Vzz more positive, but uneven p orbitals, which aren't counted, often outweigh it.", "Where the asymmetry is near 1, Vzz's sign and axis say little."]}, "run_times": {"this_property": ["r²SCAN single point with electric field gradients (14 atoms, 150 k-points, 800 eV cutoff): 50 s on 4 vCPUs (AMD EPYC).", "r²SCAN single point (14 atoms, 150 k-points): 22 s on 4 vCPUs (AMD EPYC).", "Together these used 4.8 vCPU-minutes."]}}